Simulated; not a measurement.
{"formula": "CdV2O6", "space_group": "C2/m", "property": "Seebeck coefficient against doping and temperature", "of": {"carriers": "holes"}, "method": {"name": "Boltzmann equation at a constant relaxation time, on r²SCAN's bands with spin–orbit coupling", "program": "The DFT code and BoltzTraP2 26.3.1", "known_error": "In our only tests with gaps over 1 eV in r²SCAN, on three oxides and TiCoSb, whose gaps reach 2.2 eV, it fell short of all 14 measured coefficients, typically by a third."}, "notes": ["BoltzTraP2 interpolated the bands from 330 k-points that symmetry leaves distinct, and misses further points near the edges by about 1 meV.", "Each mass is that of one parabolic band with as many holes and the same conductivity or Seebeck coefficient.", "The values without an axis are for grains of all orientations side by side. In so low a symmetry the axes are the conductivity's principal ones, which are found anew at each doping and temperature.", "While one sign of carrier conducts, the coefficient depends on how the relaxation time changes with energy, and not on its length. The second set of values has scattering in proportion to the density of states, which in doped crystals missed measurements by more, nearly always falling short, and sometimes had the wrong sign.", "Doping only moves the Fermi level in the static crystal's bands, which is crude at 10²¹ per cm³. Phonon drag and polarons are left out, and whether the crystal can be so doped or so heated isn't calculated.", "The remaining notes are on the crystal's structure and ground state.", "In our tests on thirteen oxides of pentavalent V, the gap in r²SCAN was from 13% narrower than the measured one to 30% wider, and more often wider."], "caution": "Some of these results are doubtful; see the notes after them.", "values": {"net_doping_per_cm3": [1e+18, 1e+19, 1e+20, 1e+21], "seebeck_coefficient_microvolt_per_K": {"300 K": [798, 600, 402, 206], "600 K": [849, 650, 452, 253], "900 K": [878, 680, 482, 283]}, "seebeck_coefficient_with_scattering_by_density_of_states_microvolt_per_K": {"300 K": [756, 558, 362, 178], "600 K": [840, 642, 444, 249], "900 K": [880, 682, 483, 286]}, "seebeck_coefficient_by_axis_microvolt_per_K": {"best conducting": {"300 K": [791, 593, 395, 201], "600 K": [843, 645, 446, 247], "900 K": [872, 673, 475, 276]}, "second": {"300 K": [800, 602, 403, 205], "600 K": [848, 650, 451, 252], "900 K": [883, 685, 486, 288]}, "third": {"300 K": [810, 612, 414, 217], "600 K": [860, 661, 463, 264], "900 K": [883, 685, 486, 287]}}, "conductivity_over_relaxation_time_1e18_per_ohm_m_s": {"300 K": [0.0065, 0.065, 0.65, 6.2], "600 K": [0.0049, 0.049, 0.49, 4.7], "900 K": [0.004, 0.04, 0.4, 3.9]}, "conductivity_over_relaxation_time_by_axis_1e18_per_ohm_m_s": {"best conducting": {"300 K": [0.0086, 0.086, 0.85, 8.0], "600 K": [0.0062, 0.062, 0.61, 5.9], "900 K": [0.0049, 0.049, 0.49, 4.7]}, "second": {"300 K": [0.0068, 0.068, 0.68, 6.5], "600 K": [0.0051, 0.051, 0.51, 4.9], "900 K": [0.0042, 0.042, 0.42, 4.1]}, "third": {"300 K": [0.0042, 0.042, 0.42, 4.1], "600 K": [0.0035, 0.035, 0.35, 3.4], "900 K": [0.003, 0.03, 0.3, 2.9]}}, "fermi_level_below_the_valence_band_top_eV": {"300 K": [-0.18, -0.12, -0.06, 0.01], "600 K": [-0.41, -0.29, -0.17, -0.05], "900 K": [-0.66, -0.48, -0.3, -0.12]}, "conductivity_mass_in_electron_masses": {"300 K": [4.3, 4.3, 4.3, 4.5], "600 K": [5.7, 5.7, 5.7, 5.9], "900 K": [7.0, 7.0, 7.0, 7.2]}, "seebeck_mass_in_electron_masses": {"300 K": [11, 11, 11, 10], "600 K": [7.8, 7.8, 7.8, 7.5], "900 K": [6.6, 6.6, 6.6, 6.4]}, "highest_power_factor_over_relaxation_time_1e10_W_per_m_K2_s": {"300 K": 26, "600 K": 30, "900 K": 31}, "doping_at_that_power_factor_per_cm3": {"300 K": 1e+21, "600 K": 1e+21, "900 K": 1e+21}, "seebeck_coefficient_at_that_power_factor_microvolt_per_K": {"300 K": 206, "600 K": 253, "900 K": 283}, "gap_of_these_bands_eV": 2.92}, "structure": {"cell": {"a": 9.895, "b": 3.593, "c": 7.074, "beta": 102.87}, "sites": [["Cd", "2a", 0, 0, 0], ["V", "4i", 0.2346, 0, 0.674], ["O", "4i", 0.0844, 0, 0.7325], ["O", "4i", 0.2477, 0, 0.3963], ["O", "4i", 0.3605, 0, 0.8777]], "relaxed_in": "r²SCAN", "starting_structure": "a calculated one from the Materials Project"}, "ground_state": {"method": "r²SCAN", "program": "dft", "energy_above_hull_meV_per_atom": 0, "magnetic_order": "none"}, "notes_on_the_results": {"notes": ["The bands have a gap of 2.92 eV, against a gap of 2.93 eV without spin–orbit coupling.", "Within 0.3 eV of their top, the valence bands have maxima at the zone-boundary point k = (0.5, 0.5, 0) (2 valleys), at a point near k = (0.99, 0.19, 0) (2 valleys, 0.15 eV lower), at a point near k = (0, 0.19, 0.5) (2 valleys, 0.18 eV lower) and at a point near k = (0.17, 0.33, −0.07) (4 valleys, 0.22 eV lower). Here k is in the reciprocal axes of the conventional cell. Valleys with a barrier of under 15 meV between them count as one.", "The highest power factor is sought among the dopings of 10¹⁷ to 10²¹ per cm³ that give the coefficient the carriers' own sign, and leave the Fermi level within 0.5 eV of the gap. At 300, 600 and 900 K it is still rising at one of those limits."]}, "run_times": {"this_property": ["r²SCAN+SOC single point with band energies, 2 runs (9 atoms, 100 k-points): 16 s (bands at 112 k-points) and 25 s (bands at 250 k-points) on 16 vCPUs (Intel Xeon).", "BoltzTraP2, band interpolation and Boltzmann transport (9 atoms, 10 bands, 330 irreducible k-points): 6 s on 4 vCPUs (Intel Xeon).", "BoltzTraP2, band interpolation and search for valleys (9 atoms, 10 bands, 330 irreducible k-points): 3 s on 4 vCPUs (Intel Xeon).", "Together these used 12 vCPU-minutes."]}}